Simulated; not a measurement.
{"formula": "KScGeCl6", "space_group": "P-31c", "property": "orbital make-up of the electronic states", "method": {"name": "r²SCAN+rVV10, with Löwdin's projections of the states", "program": "our DFT code", "known_error": "In our tests on 61 crystals, our DFT code and VASP agreed within 0.05 eV on a centre and 1 point on a share nine times in ten, but another choice of orbitals often changes a share by 10 to 60% of itself, and typically moves a centre by 0.1 eV, or by 0.3 for an early metal's d and 0.7 for a metal's p."}, "notes": ["Our DFT code projects the states on free atoms' orbitals, made orthogonal by Löwdin's method, and our own script averages over energy, so counts and shares are approximate.", "A shell's centre is the mean energy of the middle 80% of its filled states, over all its element's atoms, and its marks are the means around their 10% and 90% points. Its count includes its share of the bonds, so a formally empty shell has one too.", "Energies are from the valence-band top, and states are counted down to −17 eV. A shell may have gaps between its marks, so its centre is a mean and needn't be a level. Weight in a distant band can pull a mark far out, and the centre too.", "The shares of the highest filled and the lowest empty state are means over any states that are degenerate with them. Those within 0.3 eV can differ, since a flatter band nearby can outweigh that state.", "The rest of the states lies in shells that aren't named, such as most elements' outer s, or in no orbital, as between the atoms. Most metals' empty p shells aren't projected on, so their neighbours' counts and shares take in part of that weight.", "The d shell of Sc is wide enough to take in part of the neighbours' states, so its weight in the filled states can be too high.", "The remaining notes are on the crystal's structure and ground state.", "The gap of a halide in r²SCAN+rVV10 is typically 25 to 35% too narrow, by our tests."], "values": {"filled_shells": {"K 3p": {"electrons_per_atom": 6.0, "centre_eV": -12.04, "lower_mark_eV": -12.1, "upper_mark_eV": -12.0}, "Sc 3d": {"electrons_per_atom": 1.5, "centre_eV": null, "lower_mark_eV": null, "upper_mark_eV": -1.5}, "Ge 4s": {"electrons_per_atom": 2.0, "centre_eV": -5.3, "lower_mark_eV": -8.7, "upper_mark_eV": 0.0}, "Ge 4p": {"electrons_per_atom": 1.5, "centre_eV": null, "lower_mark_eV": null, "upper_mark_eV": -2.5}, "Cl 3p": {"electrons_per_atom": 5.5, "centre_eV": -2.37, "lower_mark_eV": -3.7, "upper_mark_eV": -1.3}}, "shares_within_0.3_eV_of_the_valence_band_top_percent": {"Cl 3p": 66, "Ge 4s": 28, "Sc 3d": 4, "the rest": 2}, "shares_within_0.3_eV_of_the_conduction_band_bottom_percent": {"Sc 3d": 86, "Cl 3p": 8, "Ge 4p": 3, "the rest": 3}, "shares_of_the_highest_filled_state_percent": {"Cl 3p": 67, "Ge 4s": 28, "Sc 3d": 3, "the rest": 2}, "shares_of_the_lowest_empty_state_percent": {"Sc 3d": 86, "Cl 3p": 6, "Ge 4p": 5, "the rest": 3}}, "structure": {"cell": {"a": 6.713, "c": 13.045}, "sites": [["K", "2b", 0, 0, 0], ["Sc", "2c", "1/3", "2/3", 0.25], ["Ge", "2d", "2/3", "1/3", 0.25], ["Cl", "12i", 0.0177, 0.3786, 0.1392]], "relaxed_in": "r²SCAN+rVV10", "starting_structure": "a calculated one from the Alexandria database"}, "ground_state": {"method": "r²SCAN+rVV10", "program": "our DFT code", "energy_above_hull_meV_per_atom": 28, "magnetic_order": "none"}, "notes_on_the_results": {"notes": ["Part of Sc 3d lies far down, among the s bands, which pull its lower mark down to −11.6 eV, and can pull its centre too, which comes out at −3.37 eV, so neither is given as a value.", "Part of Ge 4p lies far down, among the s bands, which pull its lower mark down to −14.6 eV, and can pull its centre too, which comes out at −5.05 eV, so neither is given as a value.", "The highest energy at which K 3p holds most of the states is −12.01 eV, and the next band begins 4.80 eV above that."]}, "run_times": {"this_property": ["Our DFT code, r²SCAN+rVV10 single point with density of states (18 atoms, 75 k-points, 500-point k-mesh for the density of states): 35 s on 16 vCPUs (Intel Xeon)."]}}